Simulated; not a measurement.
{"formula": "La2Ni5Zn2", "space_group": "R-3m", "property": "optical response and colour of a metal", "method": {"name": "r²SCAN", "program": "dft", "known_error": "In our tests on 21 metals, its reflectance near 633 nm missed the measured one by 4 percentage points in the median, but by 19 to 28 in copper, TiN and AuAl₂, and in an earlier test by 38 in VN."}, "notes": ["The spectrum is that of independent particles, without local fields or spin–orbit coupling. The free electrons' damping isn't calculated, but taken as 0.1 eV. The transitions between bands are smeared by 0.1 eV, and their lifetimes, which would smooth peaks and dips, are left out.", "A reflectance is a flat surface's at normal incidence, and the colour is that of its mirror reflection in daylight. They and ε are means over polarisations. The film is free-standing and has that mean ε, and the sunlight is AM1.5G. The sphere is far smaller than the wavelength, and a value for a range is a mean over photon energy.", "r²SCAN misplaces the f levels of La, so the transitions from or to them are unreliable.", "The lowest plasmon is taken as the first energy at which ε₁ rises through zero with an ε₂ under 2, or under 5 if that zero is sharp. The strongest peak of energy loss can lie far higher. Over 8 eV ε₁ often grazes zero, so the plasmon can be many eV wide, and another zero could have counted. Its energy hasn't been tested against measurement."], "values": {"unscreened_plasma_energy_of_free_electrons_eV": 2.73, "least_unscreened_plasma_energy_over_polarisations_eV": 2.67, "polarisation_of_plasmon_and_onset": "none, as they are those of the mean ε", "lowest_plasmon_eV": 12.64, "interband_onset_eV": null, "reflectance_percent": {"450 nm": 54, "550 nm": 57, "633 nm": 62, "650 nm": 63}, "permittivity_at_633_nm": {"ε1": -7.7, "ε2": 21}, "interband_ε2": {"0.5 eV": 90, "0.75 eV": 66, "1 eV": 46, "1.25 eV": 42, "1.5 eV": 32, "2 eV": 20, "3 eV": 14, "5 eV": 6.8}, "plasmonic_quality_−ε1/ε2_at_633_nm": 0.37, "colour_CIELAB": {"L*": 80, "a*": 2, "b*": 4, "C*": 4}, "sunlight_absorbed_by_an_opaque_piece_percent": 37, "daylight_through_a_10_nm_film_percent": 24, "width_of_hyperbolic_range_eV": 0.0, "absorption_of_a_small_sphere_in_water_um2_per_um3": {"400 to 700 nm": 16, "700 to 1350 nm": 4.1}, "mean_interband_ε2_from_800_to_2500_nm": 53}, "structure": {"cell": {"a": 5.124, "c": 37.047}, "sites": [["La", "6c", 0, 0, 0.3543], ["La", "6c", 0, 0, 0.4433], ["Ni", "6c", 0, 0, 0.1112], ["Ni", "6c", 0, 0, 0.2227], ["Ni", "18h", 0.1666, 0.8334, 0.7242], ["Zn", "3a", 0, 0, 0], ["Zn", "9d", 0.5, 0, 0.5]], "relaxed_in": "r²SCAN", "starting_structure": "a guess, made by putting other elements into another crystal's structure, and relaxing or resizing it with learned potentials"}, "ground_state": {"method": "r²SCAN", "program": "dft", "energy_above_hull_meV_per_atom": 46, "magnetic_order": "none"}, "notes_on_the_results": {"notes": ["The free electrons' plasma energy is 2.73 eV (2.7 across c and 2.8 along c). The mean ε₁ first rises through zero at 0.44 eV, but with an ε₂ of 101 that is too damped to count as a plasmon. The lowest zero that is sharp, or has little loss, is the plasmon at 12.64 eV.", "The mean ε₂ of the transitions between bands is already over 1 at 0.3 eV, the lowest energy that is looked at, so no onset is given. A clear window, in which it stays under 1 just above the plasmon, is looked for only where the plasmon lies under 5 eV.", "At 633 nm, by axis, ε is −4.5 + 20i across c and −14 + 23i along c. Depending on the polarisation, it reflects 58% across c and 69% along c, a contrast of 11 points.", "The absorption of a small sphere of it in water has no strong, clear peak between 0.5 and 5 eV, but rises to 79 μm² per μm³ by 5 eV. The sphere's plasmon needs ε₁ near −3.5 and a small ε₂.", "From 0.41 eV to 0.72 eV, ε₁ is negative for one polarisation and positive for another. But to count as hyperbolic it has to be larger in size than ε₂ in both, and no such range is 0.05 eV wide. Within that stretch it comes nearest at 0.57 eV, where ε is 13 + 81i across c and −20 + 116i along c."]}, "run_times": {"this_property": ["r²SCAN single point with independent-particle optics (18 atoms, 338 k-points, 169-point k-mesh for the optics, 321 bands, k·p interpolation between the k-points): 1.8 min on 16 vCPUs (Intel Xeon)."]}}